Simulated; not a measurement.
{"material": "amorphous Si₁₆Sb₁₀Te₅₇Se₁₇", "family": "selector and phase-change alloys", "design": {"base": "Te", "second": "Se", "second_percent": 17, "third": "Si", "third_percent": 16, "fourth": "Sb", "fourth_percent": 10}, "nominal_atomic_percent": {"Sb": 10.0, "Se": 17.0, "Si": 16.0, "Te": 57.0}, "method": "One cell of this glass, which learned potentials quenched from the melt and DFT then relaxed. One cell's values scatter about the glass's. The melts were cooled under a load, which was chosen to bring six trial glasses near their measured densities. So fast a quench leaves more disorder than a real glass has, and the composition may really crystallise or unmix. VASP then calculated the cells in r²SCAN+rVV10 at one k-point, without spin. A cell counts as relaxed if no force is over 0.15 eV/Å. A learned potential proposes how the ions follow a strain or a field, and directions in which it slides are pinned. That can leave one cell's modulus a fifth too high. The moduli are Voigt's averages, an upper bound. Neighbours are counted within 0.4 Å of the sum of their covalent radii but not across four-membered rings, and their means are over the atoms. The mean bond length averages each kind of bond's median. The formation energy is from the elements' crystals and molecules, whose runs had their own cutoff and k-meshes, with no correction. The electrons' responses are plain r²SCAN's. The spectrum is of independent electrons on a finer mesh, with the empty bands raised by HSE06's shift. Tauc's line is fitted where α is 100,000 to 400,000 per cm. The index is at 1550 nm, from that spectrum alone. The index leaves out the defects' absorption, below the Tauc gap or under 0.25 eV in r²SCAN. A nearly gapless cell's index can be a fifth from the others'.", "check_against_measurements": {"summary": "Against measurements on chalcogenide films and glasses, this method's mean error, and its root-mean-square error in a change, were: density 3% low and 4% (32 cases, and 1 with no value); Young's modulus 14% low and 20% (32 cases); index 7% high and 11% (18 cases); dielectric constant κ 4% high and 24% (8 cases, and 2 with no value); Tauc gap 22% low and 29% (27 cases). Over amorphous materials of all sorts, they were 1% high and 2% for 50 bond lengths, and 1% high and 13% for 53 coordination numbers. Between like materials the Tauc gap did no better than predicting no change. There were too few cases to judge dielectric constant κ. No formation energy or thermal conductivity was compared.", "properties": {"density": {"bar": "met", "least_change_taken_as_resolved": "10%"}, "Young's modulus": {"bar": "missed, with an error in a change of 20%, against a bar of 13% and 44% for predicting no change", "least_change_taken_as_resolved": "22%"}, "refractive index": {"bar": "missed, with an error in a change of 11%, against a bar of 3.5% and 22% for predicting no change", "least_change_taken_as_resolved": "13%"}, "mean bond length": {"bar": "missed, with an error in a change of 2.7% among films, against a bar of 2% and 22% for predicting no change", "least_change_taken_as_resolved": "4%"}, "mean coordination number": {"bar": "missed, with an error in a change of 13% (15% among films), against a bar of 10% and 69% for predicting no change", "least_change_taken_as_resolved": "17%"}}, "failed": {"Tauc gap, between like materials": "an error in a change of 29%, against a bar of 9% and 24% for predicting no change"}}, "atoms_in_the_cell": {"Sb": 10, "Se": 17, "Si": 16, "Te": 57}, "density_g_per_cm3": 4.899, "youngs_modulus_gpa": 16.473, "mean_coordination": 2.56, "mean_bond_length_angstrom": 2.634, "formation_energy_ev_per_atom": -0.057, "refractive_index": 3.534, "tauc_gap_ev": 0.942, "bulk_modulus_gpa": 15.173, "shear_modulus_gpa": 6.244, "hse06_gap_between_levels_at_gamma_ev": 0.953, "failures": ["It gave no response to a field. Its Born charges missed their sum rule by over 0.1 e an atom, as a stalled run's can, and it is left out."], "structure_from_the_learned_potential": {"cubic_cell_side_angstrom": 15.089, "positions_angstrom": {"Sb": [[13.333, 14.163, 13.209], [10.752, 9.828, 1.821], [11.105, 5.837, 3.389], [0.844, 10.315, 11.513], [9.298, 0.431, 15.028], [9.221, 11.345, 13.777], [10.578, 0.522, 4.145], [13.22, 12.891, 9.021], [8.224, 10.927, 7.793], [1.781, 11.66, 3.826]], "Se": [[6.943, 3.776, 3.638], [5.009, 4.108, 14.227], [12.876, 5.795, 13.693], [7.619, 1.941, 6.527], [7.186, 1.748, 0.677], [0.052, 6.591, 10.754], [13.119, 0.421, 3.654], [10.044, 8.445, 14.686], [13.932, 3.086, 1.129], [13.446, 6.402, 7.36], [14.376, 10.578, 9.428], [2.729, 9.131, 9.981], [0.556, 4.206, 4.2], [3.982, 2.148, 5.371], [12.375, 8.712, 11.907], [1.277, 6.013, 1.237], [0.334, 0.211, 14.426]], "Si": [[13.332, 13.647, 5.002], [12.209, 7.937, 14.068], [6.189, 1.909, 4.73], [3.168, 2.705, 14.358], [6.076, 2.13, 13.787], [4.389, 10.547, 14.857], [4.349, 9.046, 11.547], [3.56, 14.977, 5.748], [0.816, 3.884, 1.946], [8.063, 4.025, 5.635], [15.04, 5.496, 8.713], [14.684, 2.334, 14.155], [9.209, 8.604, 5.222], [12.978, 6.518, 11.519], [1.588, 6.144, 3.525], [12.723, 2.945, 10.347]], "Te": [[4.781, 11.41, 12.468], [5.586, 13.506, 5.597], [3.85, 3.879, 8.238], [11.569, 12.491, 0.751], [2.134, 12.824, 11.598], [7.664, 2.295, 11.807], [4.316, 4.88, 10.764], [6.169, 15.016, 3.235], [9.066, 7.498, 7.501], [1.317, 3.832, 13.092], [10.886, 13.163, 5.574], [2.093, 9.581, 14.86], [2.766, 14.777, 8.148], [8.186, 4.954, 0.104], [14.017, 11.592, 14.09], [4.107, 9.347, 6.488], [11.423, 5.118, 10.075], [14.042, 11.611, 3.726], [10.575, 4.1, 5.565], [12.512, 2.374, 12.851], [4.955, 0.91, 9.203], [4.06, 6.04, 4.034], [8.836, 13.711, 7.919], [4.138, 0.585, 13.412], [7.732, 10.833, 1.213], [5.305, 11.766, 8.305], [8.645, 7.194, 3.227], [14.813, 14.11, 6.959], [11.286, 10.286, 7.618], [14.919, 2.996, 9.097], [8.527, 6.562, 13.017], [8.447, 10.285, 11.026], [4.574, 8.715, 3.817], [1.894, 11.065, 6.69], [11.418, 1.103, 9.183], [1.858, 14.49, 3.958], [9.342, 13.794, 2.221], [13.345, 8.655, 1.082], [6.894, 5.877, 6.937], [10.607, 4.151, 1.1], [7.753, 13.805, 13.443], [7.155, 4.941, 10.95], [15.079, 8.47, 6.806], [7.819, 10.661, 4.963], [14.867, 14.43, 10.794], [1.52, 12.288, 0.635], [11.654, 9.15, 5.11], [6.088, 8.738, 0.032], [11.124, 12.366, 11.45], [9.966, 14.887, 11.339], [6.468, 8.357, 10.324], [4.391, 12.437, 1.346], [6.656, 13.721, 9.79], [0.296, 8.231, 4.057], [2.736, 2.298, 1.705], [3.793, 7.414, 13.393], [2.12, 6.025, 7.513]]}}, "structure_relaxed_by_dft": {"cubic_cell_side_angstrom": 15.161, "positions_angstrom": {"Sb": [[13.312, 14.214, 13.227], [10.847, 9.872, 1.718], [11.187, 5.831, 3.27], [0.812, 10.314, 11.595], [9.376, 0.395, 15.134], [9.31, 11.516, 13.79], [10.681, 0.624, 3.99], [13.335, 12.879, 9.011], [8.184, 10.972, 7.774], [1.856, 11.74, 3.854]], "Se": [[6.96, 3.872, 3.722], [4.94, 4.049, 14.52], [12.781, 5.813, 13.707], [7.658, 1.951, 6.56], [7.336, 1.79, 0.831], [0.015, 6.549, 10.819], [13.244, 0.389, 3.642], [10.015, 8.632, 14.648], [13.884, 3.244, 1.099], [13.624, 6.407, 7.321], [14.446, 10.57, 9.473], [2.714, 9.146, 10.075], [0.549, 4.233, 4.206], [4.011, 2.177, 5.456], [12.432, 8.745, 11.912], [1.389, 5.98, 1.242], [0.095, 0.199, 14.604]], "Si": [[13.396, 13.705, 5.016], [12.155, 7.977, 14.066], [6.215, 1.97, 4.772], [3.095, 2.637, 14.476], [6.088, 2.12, 14.105], [4.406, 10.628, 14.903], [4.351, 9.034, 11.621], [3.628, 15.075, 5.855], [0.737, 3.897, 1.951], [8.174, 4.015, 5.67], [15.139, 5.502, 8.741], [14.627, 2.356, 14.237], [9.372, 8.633, 5.196], [13.0, 6.541, 11.544], [1.62, 6.166, 3.538], [12.753, 2.981, 10.363]], "Te": [[4.79, 11.445, 12.486], [5.7, 13.682, 5.591], [3.896, 3.845, 8.415], [11.776, 12.528, 0.694], [2.177, 12.825, 11.689], [7.655, 2.204, 12.069], [4.356, 4.865, 10.951], [6.226, 15.161, 3.249], [9.327, 7.478, 7.459], [1.272, 3.751, 13.151], [10.922, 13.295, 5.551], [2.071, 9.766, 14.956], [2.873, 14.815, 8.268], [8.034, 5.193, 0.167], [14.067, 11.663, 14.146], [4.175, 9.424, 6.607], [11.443, 5.152, 10.07], [14.174, 11.662, 3.763], [10.679, 4.122, 5.516], [12.496, 2.416, 12.86], [5.04, 0.829, 9.419], [4.066, 6.126, 4.187], [8.894, 13.724, 7.926], [4.201, 0.508, 13.697], [7.715, 10.963, 1.106], [5.407, 11.792, 8.315], [8.755, 7.246, 3.181], [14.931, 14.091, 6.985], [11.537, 10.65, 7.273], [14.949, 2.995, 9.124], [7.934, 6.62, 12.984], [8.499, 10.513, 11.067], [4.585, 8.784, 3.916], [1.932, 11.126, 6.779], [11.442, 1.167, 9.155], [1.918, 14.575, 4.07], [9.488, 13.816, 2.211], [13.34, 8.569, 1.028], [7.131, 5.892, 7.067], [10.495, 4.258, 0.991], [7.729, 13.96, 13.53], [7.148, 4.736, 10.949], [0.078, 8.526, 6.794], [7.94, 10.676, 4.947], [14.952, 14.395, 10.881], [1.738, 12.502, 0.771], [11.844, 9.093, 5.007], [6.077, 8.788, 0.059], [10.978, 12.361, 11.3], [10.071, 14.999, 11.288], [6.497, 8.383, 10.444], [4.549, 12.484, 1.39], [6.785, 13.745, 9.884], [0.333, 8.26, 4.04], [2.476, 2.114, 1.67], [3.72, 7.517, 13.55], [2.228, 5.987, 7.644]]}}, "run_times": ["melt and quench on a learned NEP in LAMMPS, and an anneal on PET-MAD-S 1.6, 6 runs (100 atoms): 1,030 to 1,109 s each on 4 vCPUs (AMD EPYC).", "r²SCAN+rVV10 relaxation in VASP, 6 runs (100 atoms): 991 to 1,786 s each on 16 vCPUs (AMD EPYC, Intel Xeon).", "r²SCAN response to a field in VASP, with no result, 2 runs: 128 to 6,574 s each on 16 vCPUs (AMD EPYC, Intel Xeon).", "r²SCAN+rVV10 elastic constants in VASP, 6 runs (100 atoms): 995 to 2,344 s each on 16 vCPUs (AMD EPYC, Intel Xeon).", "HSE06 levels in VASP, 4 runs (100 atoms): 193 to 263 s each on 16 vCPUs (AMD EPYC, Intel Xeon).", "r²SCAN optical spectrum in VASP, 4 runs (100 atoms): 819 to 1,725 s each on 16 vCPUs (AMD EPYC).", "r²SCAN response to a field in VASP, 2 runs (100 atoms): 4,127 to 8,088 s each on 16 vCPUs (AMD EPYC, Intel Xeon).", "r²SCAN+rVV10 force constants in VASP (100 atoms): 545 s on 16 vCPUs (Intel Xeon)."]}